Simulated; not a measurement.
{"formula": "Tl5Se2Cl", "space_group": "P4/ncc", "property": "spin–orbit splittings at the band edges", "method": {"name": "r²SCAN with spin–orbit coupling", "program": "dft", "known_error": "In our tests on 11 semiconductors with no atom heavier than tellurium, r²SCAN's split-off energies were typically 5% under the measured ones (in Carrier and Wei, arXiv:cond-mat/0403409), while its gaps are usually too narrow, and its spin splittings have had only one test against measurement (Sakano et al., arXiv:1205.3005)."}, "notes": ["The bands, and so the gap, were made self-consistent with spin–orbit coupling, with no atom moved.", "The crystal has an inversion, which with time reversal keeps every level twofold, so no band's spins are split.", "The remaining notes are on the crystal's structure and ground state.", "Without spin–orbit coupling, a narrow gap in r²SCAN+rVV10 of a compound of Sb, Te, Hg or Tl can be too wide as well as too narrow.", "With spin–orbit coupling a gap in r²SCAN+rVV10 is usually too narrow, so it needn't be nearer the real one than the gap without."], "caution": "The crystal's structure or ground state is in some doubt; see the notes after the results.", "structure": {"origin_choice": 2, "cell": {"a": 8.562, "c": 12.789}, "sites": [["Tl", "4c", 0.25, 0.25, 0.202], ["Tl", "16g", 0.0866, 0.6187, 0.1025], ["Se", "8f", 0.0913, 0.9087, 0.25], ["Cl", "4c", 0.25, 0.25, 0.4505]], "relaxed_in": "r²SCAN+rVV10", "starting_structure": "a calculated one from the Materials Project"}, "values": {"r²SCAN_gap_without_the_coupling_eV": 0.61, "r²SCAN_gap_with_the_coupling_eV": 0.45, "valence_top_at": "Γ", "conduction_bottom_at": "Γ", "valence_spin_splitting_meV": 0, "valence_spin_splitting_coefficient_α_eV_Å": 0, "conduction_spin_splitting_meV": 0, "conduction_spin_splitting_coefficient_α_eV_Å": 0}, "ground_state": {"method": "r²SCAN+rVV10", "program": "dft", "energy_above_hull_meV_per_atom": 0, "magnetic_order": "none"}, "notes_on_the_results": {"notes": ["Without the coupling, neither edge is a threefold level that lies clear of the other bands, so no split-off energy is given.", "The remaining notes are on the crystal's structure and ground state.", "Learned potentials relaxed some other structures of this formula and put them higher, and DFT didn't calculate them, so one may still be lower.", "The ground state's band edges weren't searched for again with spin–orbit coupling, so its gap with that may be too wide."]}, "run_times": {"this_property": ["r²SCAN single point, 2 runs (32 atoms): 23 s (18 k-points) and 29 s (36 k-points) on 4 vCPUs (AMD EPYC).", "r²SCAN single point with band energies, 2 runs (32 atoms, 36 k-points): 13 s (bands at 3 k-points) and 32 s (bands at 42 k-points) on 16 vCPUs (AMD EPYC).", "r²SCAN+SOC single point with band energies (32 atoms, 36 k-points, with a search for the band edges over many further k-points): 75 s on 16 vCPUs (AMD EPYC).", "Together these used 35 vCPU-minutes."]}}